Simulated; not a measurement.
{"material": "amorphous Ba₂Sc₂O₅ on SiGe₃", "family": "amorphous insulators on silicon, germanium and other cubic channels", "design": {"channel": "SiGe3", "host": "Sc", "guest": "Ba", "share": 0.5, "nitrogen": 0}, "what": "one periodic stack of amorphous Ba₂Sc₂O₅ and SiGe₃(001), with two interfaces", "formula": "Ba26Sc26Ge64O81Si24", "method": "A stack is periodic, with two abrupt interfaces on SiGe₃(001), and has no native oxide, interlayer, hydrogen or fixed charge. The insulator has just enough extra anions to take the electrons of the faces' cut bonds. The channel is an unstrained, ordered cell of eight atoms, and not a random alloy. The insulator was melted and quenched between the faces by the learned potential PET-MAD, with every mass set to 25 u, under restraints that keep the channel whole, its back bonds free of anions, the anions apart and the film unpolarised. Then r²SCAN relaxed it for up to about eight steps at one k-point, with the channel's inner planes held, and lined up the two sides by the potentials at their atoms. The insulator's edges are medians over 6 cells of the glass alone, which PET-MAD quenched and r²SCAN relaxed. They are from PBE0 with 1/ε∞ of exact exchange, in one snapshot of PET-MAD's zero-point and 300 K vibrations. The channel's edges are HSE06's at r²SCAN's lattice, with the valence edge raised as spin–orbit coupling raises r²SCAN's. The code is our DFT code, but for the channel's lattice and spin–orbit shift and the glass's ε∞, which are VASP's.", "check_against_measurements": {"summary": "This method failed its check, against internal photoemission from one group on 12 channels and photoemission from seven groups on silicon. Between channels, a change in the insulator's conduction edge over the channel's valence edge was 0.68 eV off (root mean square), where 0.5 was allowed and predicting no change gives 0.70. A change of insulator was 0.69 eV off for electrons, against 0.64, and 0.87 for holes, against 0.92. Without silica, both were about twice as far off as predicting no change. Against internal photoemission, the conduction edges of insulators other than silica lay 0.5 eV too low on silicon, on average, and 0.5 eV too high on germanium. Barriers for holes were 0.7 eV too high on average, and Al₂O₃'s and HfO₂'s on silicon 0.9 to 2.3 eV too high. Nine of the alloy channels weren't compared, SiGe among them. The channel's gap, which the barrier for electrons subtracts, is unchecked, as are the density, the permittivity and the bonds.", "properties": {}}, "caveats": ["The potential feels no long-range field, and it sets where the ions near the interface end up, and so the interface's dipole. Melting eight pairs again in r²SCAN moved their mean barriers by up to 0.7 eV, and the standard errors leave that out.", "A stack has a gap if r²SCAN gives it over 0.3 eV at its one k-point. The others are averaged in, and the mean is unsound if they are the majority.", "By our own rule, a cell is partly crystallised if its cations' strongest Bragg peak is over half a perfect crystal's. Glassy ones have 0.15 to 0.4 of it, and some lie between.", "The hybrid's gaps of these glasses can miss those of real films by about 2 eV either way. Silica's is 9.9 eV against a measured 8.9 (Afanas'ev and Stesmans, 2000)."], "this_stack": {"electron_barrier_ev": 1.914, "hole_barrier_ev": 2.009, "r2scan_gap_at_one_k_point_ev": 1.222}, "mean_of_all_stacks": {"electron_barrier_ev": 2.012, "hole_barrier_ev": 1.912, "percent_with_a_gap": 70.0}, "partly_crystallised": false, "strongest_bragg_peak_of_the_cations": 0.286, "mean_atom_of_the_channel_faces": {"bonds_to_insulator_anions": 2.0, "bonds_to_insulator_cations": 0.0, "bonds_along_the_face": 0.0, "share_with_under_four_bonds": 0.0}, "largest_force_left_ev_angstrom": 0.093, "quench_ps": 13.8, "structure_from_learned_potential": {"lattice_angstrom": [[11.229, 0.0, 0.0], [0.0, 11.229, 0.0], [0.0, 0.0, 35.205]], "sites_fractional": [["Ge", 0.0229, 0.0142, 0.3997], ["Ge", 0.2229, 0.25, 0.4002], ["Ge", 0.9842, 0.478, 0.3975], ["Ge", 0.2691, 0.7624, 0.3916], ["Ge", 0.4669, 0.9813, 0.3956], ["Ge", 0.7779, 0.2591, 0.3961], ["Ge", 0.5119, 0.5292, 0.4014], ["Ge", 0.7253, 0.7504, 0.403], ["Ge", 0.363, 0.1325, 0.3597], ["Ge", 0.3798, 0.6214, 0.3546], ["Ge", 0.8807, 0.117, 0.3567], ["Ge", 0.8668, 0.6293, 0.3629], ["Si", 0.1222, 0.3783, 0.3556], ["Si", 0.1299, 0.8821, 0.3573], ["Si", 0.6274, 0.3809, 0.3635], ["Si", 0.622, 0.8806, 0.3586], ["Si", 0.2494, 0.0034, 0.3185], ["Si", 0.2491, 0.4985, 0.3184], ["Si", 0.748, 0.998, 0.3195], ["Si", 0.7476, 0.5005, 0.3215], ["Ge", 0.0012, 0.2494, 0.3178], ["Ge", 0.9995, 0.7516, 0.3215], ["Ge", 0.5027, 0.2552, 0.3222], ["Ge", 0.5047, 0.7536, 0.318], ["Ge", 0.1264, 0.1236, 0.2791], ["Ge", 0.3736, 0.3764, 0.2791], ["Ge", 0.1264, 0.6236, 0.2791], ["Ge", 0.3736, 0.8764, 0.2791], ["Ge", 0.6264, 0.1236, 0.2791], ["Ge", 0.8736, 0.3764, 0.2791], ["Ge", 0.6264, 0.6236, 0.2791], ["Ge", 0.8736, 0.8764, 0.2791], ["Ge", 0.0014, 0.9986, 0.2383], ["Ge", 0.2486, 0.2514, 0.2383], ["Ge", 0.0014, 0.4986, 0.2383], ["Ge", 0.2486, 0.7514, 0.2383], ["Ge", 0.5014, 0.9986, 0.2383], ["Ge", 0.7486, 0.2514, 0.2383], ["Ge", 0.5014, 0.4986, 0.2383], ["Ge", 0.7486, 0.7514, 0.2383], ["Ge", 0.3736, 0.1236, 0.1985], ["Ge", 0.3736, 0.6236, 0.1985], ["Ge", 0.8736, 0.1236, 0.1985], ["Ge", 0.8736, 0.6236, 0.1985], ["Si", 0.1264, 0.3764, 0.1985], ["Si", 0.1264, 0.8764, 0.1985], ["Si", 0.6264, 0.3764, 0.1985], ["Si", 0.6264, 0.8764, 0.1985], ["Si", 0.2486, 0.9986, 0.1595], ["Si", 0.2486, 0.4986, 0.1595], ["Si", 0.7486, 0.9986, 0.1595], ["Si", 0.7486, 0.4986, 0.1595], ["Ge", 0.0014, 0.2514, 0.1595], ["Ge", 0.0014, 0.7514, 0.1595], ["Ge", 0.5014, 0.2514, 0.1595], ["Ge", 0.5014, 0.7514, 0.1595], ["Ge", 0.1264, 0.1236, 0.1196], ["Ge", 0.3736, 0.3764, 0.1196], ["Ge", 0.1264, 0.6236, 0.1196], ["Ge", 0.3736, 0.8764, 0.1196], ["Ge", 0.6264, 0.1236, 0.1196], ["Ge", 0.8736, 0.3764, 0.1196], ["Ge", 0.6264, 0.6236, 0.1196], ["Ge", 0.8736, 0.8764, 0.1196], ["Ge", 0.9978, 0.0049, 0.0772], ["Ge", 0.249, 0.2499, 0.0776], ["Ge", 0.0054, 0.4994, 0.0775], ["Ge", 0.2449, 0.7513, 0.0785], ["Ge", 0.5054, 0.9982, 0.0774], ["Ge", 0.7483, 0.2536, 0.0767], ["Ge", 0.5042, 0.5005, 0.0773], ["Ge", 0.7494, 0.7493, 0.078], ["Ge", 0.3771, 0.1232, 0.0372], ["Ge", 0.366, 0.6194, 0.0392], ["Ge", 0.8645, 0.1226, 0.035], ["Ge", 0.8779, 0.6258, 0.0374], ["Si", 0.1301, 0.3767, 0.0367], ["Si", 0.1303, 0.8857, 0.0386], ["Si", 0.6422, 0.3921, 0.0351], ["Si", 0.6359, 0.8782, 0.0371], ["Si", 0.2785, 0.975, 0.9985], ["Si", 0.2709, 0.4768, 0.9967], ["Si", 0.7585, 0.9852, 0.9924], ["Si", 0.7964, 0.4869, 0.9926], ["Ge", 0.9892, 0.2613, 0.9984], ["Ge", 0.9788, 0.7835, 0.0006], ["Ge", 0.4967, 0.2723, 0.0019], ["Ge", 0.4905, 0.7579, 0.004], ["O", 0.5792, 0.5837, 0.8628], ["O", 0.5591, 0.1542, 0.5688], ["O", 0.582, 0.3136, 0.7588], ["O", 0.3422, 0.6742, 0.808], ["O", 0.9098, 0.9814, 0.79], ["O", 0.4281, 0.5024, 0.4433], ["Sc", 0.3096, 0.574, 0.547], ["O", 0.8853, 0.3778, 0.9802], ["O", 0.4006, 0.1463, 0.8055], ["O", 0.0395, 0.2051, 0.9549], ["Ba", 0.5218, 0.3701, 0.8265], ["O", 0.2009, 0.5092, 0.5874], ["O", 0.1715, 0.9189, 0.736], ["O", 0.8845, 0.3634, 0.4153], ["Ba", 0.7519, 0.2694, 0.5471], ["Sc", 0.2309, 0.519, 0.4525], ["Sc", 0.8429, 0.8037, 0.5684], ["Sc", 0.2105, 0.1882, 0.6165], ["Ba", 0.2688, 0.2272, 0.9317], ["O", 0.2153, 0.688, 0.4315], ["O", 0.87, 0.8939, 0.9799], ["O", 0.6889, 0.0326, 0.9556], ["Ba", 0.8234, 0.1814, 0.7478], ["O", 0.6686, 0.0088, 0.504], ["O", 0.1589, 0.176, 0.7893], ["Ba", 0.5368, 0.813, 0.4808], ["O", 0.9828, 0.5275, 0.6203], ["Ba", 0.7987, 0.5816, 0.8262], ["O", 0.0673, 0.2829, 0.6329], ["O", 0.2018, 0.5764, 0.5024], ["O", 0.2332, 0.5168, 0.955], ["O", 0.3411, 0.2389, 0.6481], ["Ba", 0.0409, 0.9198, 0.6703], ["O", 0.8726, 0.383, 0.7067], ["O", 0.2709, 0.9688, 0.5311], ["O", 0.8564, 0.7551, 0.8868], ["O", 0.6121, 0.6434, 0.4191], ["Sc", 0.621, 0.984, 0.5645], ["O", 0.6883, 0.2519, 0.88], ["O", 0.4492, 0.8451, 0.8604], ["O", 0.9062, 0.0999, 0.5107], ["Ba", 0.2702, 0.737, 0.9372], ["Sc", 0.9096, 0.2863, 0.6609], ["Sc", 0.2884, 0.8246, 0.8342], ["O", 0.1499, 0.7027, 0.6636], ["Sc", 0.0222, 0.8635, 0.7683], ["O", 0.2527, 0.7365, 0.5722], ["O", 0.9605, 0.3861, 0.5384], ["Ba", 0.8961, 0.5685, 0.5025], ["Ba", 0.9663, 0.6035, 0.6957], ["O", 0.4039, 0.9141, 0.7894], ["O", 0.3832, 0.8759, 0.9909], ["O", 0.2108, 0.0097, 0.617], ["O", 0.1749, 0.2405, 0.5642], ["Sc", 0.9183, 0.6344, 0.9201], ["Sc", 0.5859, 0.1416, 0.9108], ["O", 0.501, 0.0368, 0.4406], ["O", 0.1232, 0.1595, 0.8709], ["O", 0.7536, 0.8195, 0.4466], ["O", 0.6358, 0.0854, 0.8019], ["Sc", 0.7551, 0.1197, 0.8429], ["Ba", 0.6895, 0.8672, 0.7474], ["Ba", 0.1519, 0.8158, 0.4946], ["Ba", 0.3531, 0.1865, 0.5191], ["Ba", 0.4673, 0.0416, 0.6681], ["Ba", 0.0094, 0.0345, 0.5698], ["O", 0.3795, 0.3806, 0.9894], ["O", 0.7804, 0.9648, 0.5889], ["Ba", 0.018, 0.2587, 0.4775], ["O", 0.1575, 0.9445, 0.8145], ["O", 0.2392, 0.3249, 0.4441], ["O", 0.048, 0.504, 0.4423], ["O", 0.9973, 0.8049, 0.5991], ["O", 0.402, 0.4102, 0.5385], ["Ba", 0.6085, 0.7578, 0.6378], ["O", 0.8961, 0.0154, 0.864], ["O", 0.5117, 0.6961, 0.9583], ["O", 0.6024, 0.5487, 0.6026], ["O", 0.0303, 0.7325, 0.9554], ["O", 0.6779, 0.4902, 0.5142], ["Ba", 0.9244, 0.2984, 0.8968], ["Ba", 0.3337, 0.751, 0.7295], ["Ba", 0.654, 0.4855, 0.7197], ["O", 0.512, 0.8124, 0.6968], ["O", 0.6965, 0.7998, 0.824], ["O", 0.9618, 0.1424, 0.6895], ["Ba", 0.1642, 0.5514, 0.8427], ["O", 0.3034, 0.3703, 0.8509], ["Sc", 0.4953, 0.0135, 0.8365], ["O", 0.3592, 0.115, 0.7287], ["O", 0.8921, 0.2221, 0.8223], ["O", 0.9239, 0.8362, 0.518], ["O", 0.2274, 0.0077, 0.9574], ["Sc", 0.31, 0.9033, 0.5812], ["O", 0.628, 0.074, 0.7194], ["O", 0.5256, 0.2519, 0.9529], ["O", 0.9835, 0.9547, 0.4435], ["O", 0.5497, 0.2783, 0.4867], ["O", 0.9622, 0.5151, 0.8836], ["O", 0.1183, 0.1362, 0.4155], ["Sc", 0.5127, 0.4524, 0.4963], ["Sc", 0.5267, 0.6982, 0.8219], ["Sc", 0.7993, 0.5221, 0.6169], ["O", 0.4708, 0.629, 0.5206], ["Sc", 0.8467, 0.9561, 0.4839], ["O", 0.637, 0.0158, 0.8746], ["Ba", 0.6382, 0.818, 0.9063], ["O", 0.3756, 0.8609, 0.4138], ["O", 0.9598, 0.7366, 0.8057], ["Ba", 0.5528, 0.4897, 0.9287], ["Sc", 0.1151, 0.6654, 0.6109], ["O", 0.4263, 0.1364, 0.8811], ["O", 0.7644, 0.6097, 0.6642], ["Sc", 0.5219, 0.1497, 0.7577], ["O", 0.7719, 0.5574, 0.9525], ["Ba", 0.0271, 0.9677, 0.9193], ["Ba", 0.1824, 0.2371, 0.7129], ["Sc", 0.2681, 0.2075, 0.8385], ["Sc", 0.619, 0.134, 0.4675], ["O", 0.7877, 0.3392, 0.6197], ["Ba", 0.4911, 0.3466, 0.6047], ["O", 0.4806, 0.9181, 0.5969], ["O", 0.7602, 0.1726, 0.4372], ["Sc", 0.8609, 0.8558, 0.8363], ["O", 0.8099, 0.6273, 0.5688], ["O", 0.9245, 0.8148, 0.7238], ["O", 0.6557, 0.7976, 0.548], ["O", 0.1899, 0.7485, 0.8744], ["Sc", 0.2715, 0.0253, 0.7726], ["Sc", 0.6282, 0.6202, 0.5522], ["Sc", 0.0274, 0.0956, 0.824], ["Sc", 0.0673, 0.3956, 0.5844], ["O", 0.6104, 0.6084, 0.7795]]}, "structure_after_r2scan": {"lattice_angstrom": [[11.229, 0.0, 0.0], [0.0, 11.229, 0.0], [0.0, 0.0, 35.205]], "sites_fractional": [["Ge", 0.0224, 0.0119, 0.4003], ["Ge", 0.2208, 0.2457, 0.3999], ["Ge", 0.9851, 0.4765, 0.3979], ["Ge", 0.2692, 0.7592, 0.3924], ["Ge", 0.4689, 0.9775, 0.3952], ["Ge", 0.778, 0.2604, 0.397], ["Ge", 0.512, 0.5271, 0.4013], ["Ge", 0.7248, 0.7472, 0.4025], ["Ge", 0.3637, 0.1295, 0.3602], ["Ge", 0.3784, 0.6192, 0.3548], ["Ge", 0.8791, 0.1167, 0.3577], ["Ge", 0.8683, 0.6275, 0.3634], ["Si", 0.1218, 0.3763, 0.3558], ["Si", 0.1296, 0.8797, 0.3583], ["Si", 0.6279, 0.38, 0.3637], ["Si", 0.6232, 0.8787, 0.3584], ["Si", 0.2483, 0.0019, 0.3187], ["Si", 0.2482, 0.497, 0.3181], ["Si", 0.7483, 0.9981, 0.3192], ["Si", 0.7482, 0.5005, 0.3213], ["Ge", 0.0, 0.2478, 0.3178], ["Ge", 0.9994, 0.7509, 0.3213], ["Ge", 0.5022, 0.2541, 0.322], ["Ge", 0.5039, 0.7524, 0.3179], ["Ge", 0.1264, 0.1236, 0.2791], ["Ge", 0.3736, 0.3764, 0.2791], ["Ge", 0.1264, 0.6236, 0.2791], ["Ge", 0.3736, 0.8764, 0.2791], ["Ge", 0.6264, 0.1236, 0.2791], ["Ge", 0.8736, 0.3764, 0.2791], ["Ge", 0.6264, 0.6236, 0.2791], ["Ge", 0.8736, 0.8764, 0.2791], ["Ge", 0.0014, 0.9986, 0.2383], ["Ge", 0.2486, 0.2514, 0.2383], ["Ge", 0.0014, 0.4986, 0.2383], ["Ge", 0.2486, 0.7514, 0.2383], ["Ge", 0.5014, 0.9986, 0.2383], ["Ge", 0.7486, 0.2514, 0.2383], ["Ge", 0.5014, 0.4986, 0.2383], ["Ge", 0.7486, 0.7514, 0.2383], ["Ge", 0.3736, 0.1236, 0.1985], ["Ge", 0.3736, 0.6236, 0.1985], ["Ge", 0.8736, 0.1236, 0.1985], ["Ge", 0.8736, 0.6236, 0.1985], ["Si", 0.1264, 0.3764, 0.1985], ["Si", 0.1264, 0.8764, 0.1985], ["Si", 0.6264, 0.3764, 0.1985], ["Si", 0.6264, 0.8764, 0.1985], ["Si", 0.2486, 0.9986, 0.1595], ["Si", 0.2486, 0.4986, 0.1595], ["Si", 0.7486, 0.9986, 0.1595], ["Si", 0.7486, 0.4986, 0.1595], ["Ge", 0.0014, 0.2514, 0.1595], ["Ge", 0.0014, 0.7514, 0.1595], ["Ge", 0.5014, 0.2514, 0.1595], ["Ge", 0.5014, 0.7514, 0.1595], ["Ge", 0.1264, 0.1236, 0.1196], ["Ge", 0.3736, 0.3764, 0.1196], ["Ge", 0.1264, 0.6236, 0.1196], ["Ge", 0.3736, 0.8764, 0.1196], ["Ge", 0.6264, 0.1236, 0.1196], ["Ge", 0.8736, 0.3764, 0.1196], ["Ge", 0.6264, 0.6236, 0.1196], ["Ge", 0.8736, 0.8764, 0.1196], ["Ge", 0.9979, 0.0035, 0.0777], ["Ge", 0.2489, 0.2491, 0.0782], ["Ge", 0.0047, 0.4991, 0.0786], ["Ge", 0.2443, 0.751, 0.0791], ["Ge", 0.5038, 0.9976, 0.078], ["Ge", 0.7494, 0.2512, 0.0773], ["Ge", 0.503, 0.4998, 0.0784], ["Ge", 0.7489, 0.7489, 0.0789], ["Ge", 0.3722, 0.1184, 0.0376], ["Ge", 0.3637, 0.617, 0.0404], ["Ge", 0.8654, 0.1196, 0.0352], ["Ge", 0.8762, 0.6239, 0.0388], ["Si", 0.1277, 0.3757, 0.0383], ["Si", 0.1277, 0.882, 0.0388], ["Si", 0.6374, 0.3876, 0.0366], ["Si", 0.6325, 0.8751, 0.0382], ["Si", 0.2737, 0.9703, 0.9982], ["Si", 0.2679, 0.4743, 0.9985], ["Si", 0.7594, 0.9774, 0.9944], ["Si", 0.7908, 0.4832, 0.9956], ["Ge", 0.9898, 0.2607, 0.9997], ["Ge", 0.9791, 0.7765, 0.0009], ["Ge", 0.4904, 0.2688, 0.004], ["Ge", 0.4868, 0.7548, 0.0054], ["O", 0.5616, 0.5698, 0.8657], ["O", 0.5548, 0.1406, 0.5681], ["O", 0.5548, 0.2999, 0.7599], ["O", 0.325, 0.6657, 0.8105], ["O", 0.886, 0.9589, 0.7895], ["O", 0.4308, 0.4962, 0.4433], ["Sc", 0.3078, 0.5596, 0.5489], ["O", 0.8809, 0.3753, 0.9842], ["O", 0.3693, 0.1392, 0.8089], ["O", 0.0406, 0.211, 0.9558], ["Ba", 0.499, 0.3463, 0.8293], ["O", 0.1902, 0.4962, 0.5874], ["O", 0.1518, 0.8988, 0.7368], ["O", 0.8855, 0.3633, 0.4163], ["Ba", 0.7498, 0.253, 0.5451], ["Sc", 0.2333, 0.5139, 0.4523], ["Sc", 0.8395, 0.795, 0.5692], ["Sc", 0.2066, 0.179, 0.618], ["Ba", 0.2631, 0.2215, 0.9286], ["O", 0.2233, 0.6866, 0.4337], ["O", 0.8686, 0.885, 0.9821], ["O", 0.6878, 0.0242, 0.958], ["Ba", 0.8006, 0.163, 0.7468], ["O", 0.67, 0.0024, 0.5043], ["O", 0.1249, 0.1641, 0.7851], ["Ba", 0.5363, 0.8029, 0.48], ["O", 0.9736, 0.5118, 0.6221], ["Ba", 0.7777, 0.5615, 0.8294], ["O", 0.0612, 0.27, 0.636], ["O", 0.2046, 0.5636, 0.503], ["O", 0.2311, 0.5178, 0.9571], ["O", 0.3413, 0.229, 0.6477], ["Ba", 0.0244, 0.9025, 0.6696], ["O", 0.8579, 0.3635, 0.7072], ["O", 0.2583, 0.9572, 0.535], ["O", 0.8478, 0.7414, 0.8882], ["O", 0.6107, 0.6421, 0.4189], ["Sc", 0.6185, 0.971, 0.5652], ["O", 0.6848, 0.2401, 0.8826], ["O", 0.4298, 0.8368, 0.8638], ["O", 0.9078, 0.0932, 0.5109], ["Ba", 0.2767, 0.731, 0.9356], ["Sc", 0.8957, 0.2709, 0.6605], ["Sc", 0.2742, 0.819, 0.8344], ["O", 0.1439, 0.6859, 0.6656], ["Sc", 0.0016, 0.8423, 0.7674], ["O", 0.2501, 0.722, 0.575], ["O", 0.9537, 0.3781, 0.5392], ["Ba", 0.8907, 0.5603, 0.5032], ["Ba", 0.9547, 0.5831, 0.6957], ["O", 0.3821, 0.9099, 0.7925], ["O", 0.3786, 0.8709, 0.9915], ["O", 0.2098, 0.9996, 0.6206], ["O", 0.1647, 0.2271, 0.5658], ["Sc", 0.9103, 0.6231, 0.9222], ["Sc", 0.5852, 0.1316, 0.9147], ["O", 0.5028, 0.0278, 0.4408], ["O", 0.1043, 0.1453, 0.8683], ["O", 0.7541, 0.8143, 0.4463], ["O", 0.6066, 0.0843, 0.8062], ["Sc", 0.737, 0.1068, 0.8444], ["Ba", 0.6686, 0.8445, 0.7484], ["Ba", 0.1498, 0.7999, 0.4967], ["Ba", 0.3574, 0.1747, 0.5238], ["Ba", 0.4482, 0.0265, 0.6696], ["Ba", 0.0173, 0.0198, 0.5682], ["O", 0.3738, 0.3761, 0.9911], ["O", 0.7774, 0.9541, 0.5897], ["Ba", 0.0231, 0.2547, 0.4797], ["O", 0.1324, 0.932, 0.8145], ["O", 0.24, 0.3222, 0.4432], ["O", 0.0495, 0.5058, 0.4423], ["O", 0.9932, 0.7898, 0.6005], ["O", 0.4026, 0.3993, 0.5413], ["Ba", 0.6002, 0.7452, 0.6394], ["O", 0.881, 0.9978, 0.8634], ["O", 0.5092, 0.6899, 0.9604], ["O", 0.5962, 0.5412, 0.6029], ["O", 0.027, 0.723, 0.9559], ["O", 0.6742, 0.4808, 0.515], ["Ba", 0.919, 0.2806, 0.8963], ["Ba", 0.312, 0.7319, 0.7278], ["Ba", 0.6373, 0.4707, 0.7216], ["O", 0.4971, 0.79, 0.6989], ["O", 0.6788, 0.7818, 0.8269], ["O", 0.9411, 0.1242, 0.6887], ["Ba", 0.1366, 0.5577, 0.8424], ["O", 0.2703, 0.3682, 0.849], ["Sc", 0.4737, 0.0111, 0.8416], ["O", 0.3355, 0.1001, 0.7302], ["O", 0.8712, 0.2041, 0.8212], ["O", 0.9222, 0.8299, 0.519], ["O", 0.2221, 0.0024, 0.9572], ["Sc", 0.3051, 0.8892, 0.5842], ["O", 0.6041, 0.0547, 0.7232], ["O", 0.5224, 0.2466, 0.9556], ["O", 0.983, 0.9506, 0.4437], ["O", 0.5464, 0.268, 0.4885], ["O", 0.9472, 0.5019, 0.8855], ["O", 0.1156, 0.1346, 0.4162], ["Sc", 0.5092, 0.4428, 0.4975], ["Sc", 0.5097, 0.6823, 0.8242], ["Sc", 0.7891, 0.5095, 0.6169], ["O", 0.4669, 0.6187, 0.5211], ["Sc", 0.8461, 0.9491, 0.4844], ["O", 0.6242, 0.0038, 0.8772], ["Ba", 0.6303, 0.8071, 0.907], ["O", 0.3795, 0.8561, 0.4128], ["O", 0.9453, 0.7157, 0.8067], ["Ba", 0.5486, 0.4797, 0.9314], ["Sc", 0.11, 0.6498, 0.6122], ["O", 0.4294, 0.1333, 0.8859], ["O", 0.7536, 0.5919, 0.6654], ["Sc", 0.4953, 0.1345, 0.7599], ["O", 0.7642, 0.5515, 0.9555], ["Ba", 0.0363, 0.9373, 0.9115], ["Ba", 0.154, 0.2187, 0.7113], ["Sc", 0.2244, 0.2123, 0.8313], ["Sc", 0.6177, 0.1273, 0.4678], ["O", 0.7747, 0.3259, 0.6196], ["Ba", 0.5022, 0.3311, 0.607], ["O", 0.4765, 0.9067, 0.5985], ["O", 0.7581, 0.1759, 0.4383], ["Sc", 0.8448, 0.8368, 0.8364], ["O", 0.8042, 0.6189, 0.5698], ["O", 0.905, 0.7937, 0.7237], ["O", 0.6519, 0.79, 0.5477], ["O", 0.169, 0.7556, 0.8768], ["Sc", 0.2471, 0.0101, 0.7727], ["Sc", 0.6239, 0.6121, 0.5524], ["Sc", 0.0011, 0.0747, 0.8219], ["Sc", 0.0586, 0.3822, 0.5859], ["O", 0.5915, 0.5935, 0.7819]]}, "definitions": "The barrier for holes is the channel's valence edge less the insulator's, and that for electrons is the insulator's conduction edge less the channel's. By our own rule, the glass's valence edge passes over one filled level for every 20 anions, which in oxides usually puts it 0.2 to 0.7 eV under the highest, and with nitrogen can put it further. Its conduction edge passes over up to as many empty levels that are spread over fewer than ten atoms.", "run_times": ["r²SCAN and HSE06 on the channel's crystal in our DFT code (8 atoms): 227 s on 16 vCPUs (AMD EPYC).", "melt, quench and vibrations of the glass with PET-MAD, 6 runs (99 atoms): 822 to 1,920 s each on 4 vCPUs (AMD EPYC, Intel Xeon).", "r²SCAN relaxation of the glass in our DFT code, 6 runs (99 atoms): 348 to 1,163 s each on 16 vCPUs (Intel Xeon).", "levels of the glass in our DFT code, once with HSE06 and twice with dielectric-dependent PBE0, 6 runs (99 atoms): 363 to 711 s each on 16 vCPUs (AMD EPYC, Intel Xeon).", "melt and quench of the insulator on the channel with PET-MAD, 10 runs (221 atoms): 769 to 3,725 s each on 16 vCPUs (AMD EPYC).", "r²SCAN relaxation of the stack in our DFT code, 10 runs (221 atoms): 287 to 853 s each on 16 vCPUs (AMD EPYC, Intel Xeon)."]}